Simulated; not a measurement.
{"formula": "Zn3As2O6", "space_group": "Pbam", "property": "lattice thermal conductivity", "of": {"temperature_K": 600}, "method": {"name": "the phonons' Boltzmann equation with three-phonon, four-phonon and isotope scattering, and wave-like tunnelling between branches, on forces from r²SCAN", "program": "The DFT code, phono3py 4.13 and FourPhonon 1.3, with our own scripts for the force constants", "known_error": "In our tests near 300 K, some in PBEsol, crystals that were too anharmonic for this method or had imaginary modes came out at 0.3 to 4 times the measured value."}, "notes": ["An element's sites are numbered in the order in which the structure lists them.", "Wavevectors q are in the reciprocal axes of the conventional cell.", "The remaining notes are on the crystal's structure and ground state.", "The gap in r²SCAN is typically 20 to 30% too narrow, by our tests."], "caution": "Some of these results are doubtful; see the notes after them.", "structure": {"cell": {"a": 6.139, "b": 14.375, "c": 7.818}, "sites": [["Zn", "4e", 0, 0, 0.1852], ["Zn", "8i", 0.067, 0.2217, 0.2844], ["As", "4g", 0.0885, 0.6254, 0], ["As", "4h", 0.2268, 0.4017, 0.5], ["O", "4g", 0.1657, 0.0614, 0], ["O", "4h", 0.164, 0.2812, 0.5], ["O", "8i", 0.0863, 0.8957, 0.3261], ["O", "8i", 0.1524, 0.6998, 0.1748]], "relaxed_in": "r²SCAN", "starting_structure": "a measured one from the Crystallography Open Database"}, "values": {"conductivity_W_per_m_K": null}, "ground_state": {"method": "r²SCAN", "program": "dft", "energy_above_hull_meV_per_atom": 0, "magnetic_order": "none"}, "notes_on_the_results": {"notes": ["The conductivity isn't settled, since at 600 K the calculated widths of its phonons are on average 10.0% of their frequencies, and we trust this perturbation theory only up to 8%. Without four-phonon scattering, whose calculated rates are unsure once they are so high, the mean width would be 5.8%. The fitted force constants give no imaginary phonon.", "The solution itself came to 1.15 W/(m K), as a mean over directions. That and the figures below may be far off, and count as no values. In our tests, crystals that were too anharmonic mostly came out at 0.4 to 0.9 times their measured conductivities, but CuI at 4 times. The force constants were fitted to the forces in 36 randomly displaced supercells, with Born charges found by perturbation theory with r²SCAN.", "By direction, the solution came to 1.10 W/(m K) along a, 1.11 along b and 1.25 along c.", "The heat capacity is 2.45 MJ/(m³ K). In displacements as large as classical thermal motion's, the cubic forces are 25% of the harmonic ones. The strongest bonds set that figure, which says little of a loosely held atom. Over all the modes, most of which carry little heat, the phonons' widths are on average 10.0% of their frequencies, and would be 5.8% without four-phonon scattering. Four-phonon collisions make 40% of the scattering of those that carry the heat.", "Half of the heat is carried by phonons below 35 cm⁻¹, and nine tenths below 107, in a spectrum that reaches 810 and whose widest gap runs from 337 to 418. Half is carried by free paths of over 14 nm, in modes that hold 0.42% of the heat capacity. Half is carried by phonons that are faster than 1.9 km/s, and half by those that live longer than 5.7 ps. These medians follow whichever modes still carry the heat, so more scattering can raise them.", "By frequency, in steps of 25 cm⁻¹ from zero, the shares of the heat are 36, 38, 11, 4, 2, 1, 1, 1 and 1%, with 5% above 225. By branch, counted from the lowest at each wavevector, the first 6 carry 24, 28, 8, 10, 9 and 2%, and the other 126 together 19%.", "These are the 8 modes with the largest shares of the heat on this mesh of 105 wavevectors, each with its number of equivalent wavevectors, its frequency, speed and lifetime, and their joint share: branch 1 at q = (1/7, 0, 0), ×2, 16 cm⁻¹, 2.1 km/s, 38 ps, 5.5%; branch 2 at q = (1/7, 1/3, 1/5), ×8, 31 cm⁻¹, 1.9 km/s, 10 ps, 4.2%; branch 5 at q = (1/7, 1/3, 0), ×4, 49 cm⁻¹, 3.7 km/s, 4.8 ps, 3.7%; branch 2 at q = (0, 1/3, 0), ×2, 18 cm⁻¹, 2.2 km/s, 21 ps, 3.7%; branch 1 at q = (1/7, 0, 1/5), ×4, 25 cm⁻¹, 2.1 km/s, 14 ps, 3.6%; branch 2 at q = (1/7, 0, 1/5), ×4, 25 cm⁻¹, 2.1 km/s, 13 ps, 3.2%; branch 2 at q = (1/7, 0, 0), ×2, 19 cm⁻¹, 2.4 km/s, 17 ps, 3.1%; branch 1 at q = (0, 1/3, 1/5), ×4, 24 cm⁻¹, 1.9 km/s, 13 ps, 2.9%. The modes nearest Γ also stand for the longer waves that the mesh misses, so their shares, and those of the lowest frequencies, depend on the mesh. The four-phonon rates are sampled at random, so the lifetime and share of a mode that is scattered mostly that way can be far off.", "It would be 43% higher without four-phonon scattering, the same with one isotope of each element, and the same by relaxation times, which treat every collision as resisting the flow. Tunnelling between modes gives 46% of it, or 0.53 W/(m K), which is left out of the shares of the heat above. Our own correction for the longest sound waves, which phono3py's mesh samples poorly, gives 11% of the conductivity. In grains of 100 nm, whose walls scatter every phonon, it is 1.04 W/(m K), or 90% as much. That includes 0.53 W/(m K) of tunnelling, which was calculated again with the walls' scattering added to the modes' widths. Of the heat in those grains, tunnelling aside, half is carried below 39 cm⁻¹ and nine tenths below 135, and the lowest three branches carry 55%. With tunnelling, the conductivity within such a grain is 0.96 W/(m K) along a, 1.01 along b and 1.16 along c. Tunnelling isn't calculated again for the mean values without four-phonon scattering and with one isotope of each element, but is held at 0.53 W/(m K).", "By the fitted force constants, the lowest optical mode at Γ is 26 cm⁻¹, moving the atoms mostly along c, with 48% of its kinetic energy on Zn (37% on Zn2 and 12% on Zn1), 33% on As (19% on As1 and 14% on As2) and 19% on O (11% on O4); and the lowest mode of the waves that double the cell, at q = (0, 1/2, 0), is 21 cm⁻¹, moving the atoms mostly along c, with 46% of its kinetic energy on Zn (33% on Zn2 and 13% on Zn1), 34% on As (19% on As1 and 16% on As2) and 20% on O. Under 40 cm⁻¹ the fit can be off by tens of cm⁻¹, and can hide a weak instability. A mode can be low because its atoms are heavy, so these shares needn't show which atom is held most loosely.", "At 600 K its phonons are strongly damped. Heat then also shifts their frequencies, which is left out, and can change the value by a third or more.", "A separate calculation of its harmonic spectrum, by frozen waves, found no imaginary mode at its own wavevectors."]}, "run_times": {"this_property": ["Drawing of randomly displaced supercells: 3 s on 4 vCPUs (AMD EPYC).", "r²SCAN single point, 40 runs: from 13 s (132 atoms, 2 k-points) to 42 s (220 atoms, 2 k-points) on 16 vCPUs (AMD EPYC), summing to 17 min.", "r²SCAN DFPT permittivity and Born charges with their ground state (44 atoms, 18 k-points, further k-points of its own for the field's response): 32 s on 16 vCPUs (AMD EPYC).", "phono3py and FourPhonon, phonon Boltzmann transport with three-phonon scattering and randomly sampled four-phonon processes, after a fit of force constants to given forces (44 atoms, 105 three-phonon q-points): 11 min on 16 vCPUs (AMD EPYC).", "Together these used 7.5 vCPU-hours."]}}